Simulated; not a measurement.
{"what": "One Ne atom of 25 eV hits Si₀.₅Ge₀.₅(100)-(2×1), with one Cl on each dimer atom, along the normal, as an ion from a plasma would", "aimed_at": "point 1 of an evenly scattered sequence", "series": "Other records change one of the energy, the projectile, the angle, the aim and the surface.", "method": "Born–Oppenheimer dynamics on r²SCAN forces from plane-wave PAW DFT in VASP, at a cutoff of 400 eV, with the PAW files Si_GW, Ge_d, H_GW, Cl_h and Ne_GW, the Γ point, Gaussian smearing of 0.08 eV and no dipole correction. Our script moved the atoms by velocity Verlet, with a varying time step. The slab was relaxed in r²SCAN, to forces of 0.04 eV/Å, and starts at rest, with no thermal or zero-point motion. The Ne arrives as a neutral atom with 25 eV far from the surface, and stands for an ion that has been neutralised on its way in. The atoms at the slab's back are on weak springs, with friction and a mass of at least 16 daltons, so that they take up the shock as a deep solid would. Atoms over 6.3 Å to the side of the first contact have a weaker friction, which takes up what would have spread sideways, unless the projectile has touched them or they're off their sites. Spin-polarised states are tried as atoms come loose. They're also tried every 70 steps while a bond is broken. From 120 fs on, up to 32 more trials come every four steps while a recoil of B, C, N, O, S, Se, Mo or W that has been torn from its bonds has no moment, or has come back with a high spin (when a lower one is tried), and up to 20 of them every ten steps while a bond is broken and there's no spin. A torn recoil counts as loose. If a trial's state is lower, and the atom or group that gains the moment is loose, that gets the difference back as motion, having been pulled back by too high a state. Otherwise the difference is lost. Whatever comes clear of the slab is taken out of the cell, and its energy is corrected for the rest of its way by calculating it and the slab apart. The run ends 60 fs after the last atom had 1 eV or was on its way out, or at a limit of time or steps. It goes on for up to 510 fs after the hardest collision while a halogen, or a projectile heavier than He, is driven in and most of the energy is potential, since it may then rebound. If a bond has changed, an atom other than H is over 2 Å from its place, or the slab has gained or lost an atom, it's then relaxed with its back held, which is a sudden quench.", "surface": "The slab was cut from the bulk crystal, with 7 atomic layers and an H-capped back. The lowest 2 layers and their H are held. The alloy is one random arrangement, with each layer half Ge and every dimer Si–Ge, whereas Ge gathers at a real face. For this impact it was repeated sideways, to 2 times the area. The cell is Ge₅₆Si₅₆Cl₁₆H₃₂, over 245 Å², and 11.2 Å thick. Here only 64 atoms count as its back, and the rest are free.", "known_errors": "This is one trajectory, and no yield or mean. The first collision changes smoothly with the aim and the energy, but what leaves and what damage stays can change wholly with a shift of a few tenths of an Å, as a real surface's vibrations would bring. The surface is undamaged, where one under a plasma is soon disordered. The electrons stay in their ground state, so an ion's neutralisation energy and any heating of the electrons are left out. Along the part of its path that lies no more than 1 Å outside the slab, Lindhard and Scharff's formula puts the projectile's loss to them at 0.5 eV (2% of its energy), which is only a rough guide for so slow an atom. The usual cells' sizes and frictions were tested with the learned potential NEP89 and a ZBL repulsion, on 780 impacts of Ar at 25 to 75 eV on 13 surfaces, against cells of about 800 to 1,500 atoms, which for the amorphous ones were wider but no deeper. The projectile's fate was the same in 97%, and the energy that it kept differed by a mean 0.4% of the impact's. Where either cell lost an atom off its top, both lost as many in about 70%. The counts of broken bonds differed by 28% of their mean. This sort of impact hasn't been checked against measurements.", "depths": "Depths count down from the host's top, which is the highest atom of its own elements in the slab at rest, outside any loose molecule, and are negative above that. Bonds are judged by distance.", "first_atoms_near_the_line_of_flight_in_r²SCAN": [{"atom": "Cl", "depth_Å": -2.04, "off_the_line_by_Å": 0.53, "bonded_to": "1 Ge", "its_shortest_bond_Å": 2.17, "Bader_charge_e": -0.52}, {"atom": "Ge", "depth_Å": 0.01, "off_the_line_by_Å": 1.22, "bonded_to": "2 Ge, 1 Si and 1 Cl", "its_shortest_bond_Å": 2.17, "Bader_charge_e": 0.43}, {"atom": "Ge", "depth_Å": 1.21, "off_the_line_by_Å": 1.98, "bonded_to": "3 Ge and 1 Si", "its_shortest_bond_Å": 2.38, "Bader_charge_e": -0.12}, {"atom": "Si", "depth_Å": 3.93, "off_the_line_by_Å": 1.53, "bonded_to": "3 Ge and 1 Si", "its_shortest_bond_Å": 2.37, "Bader_charge_e": 0.27}], "outcome_in_r²SCAN": "The Ne is reflected, and keeps 6.62 eV (26.5% of its energy). Knocked off the top: Cl. Once relaxed, the slab's remaining atoms are within 0.1 Å of their places, and no bond between them is broken or new.", "the_trajectory_in_r²SCAN": {"fs": 426, "steps": 177, "the_projectile's_greatest_depth_Å": -2.84, "its_closest_approaches_Å": {"Cl": 1.31, "Ge": 3.26}, "falls_to_a_lower_electronic_state": ["0.07 eV at 88 fs, of which 0.04 went back into motion"], "what_came_clear": [{"what": "Ne", "through": "the top", "clear_after_fs": 91, "kinetic_energy_far_away_eV": 6.62, "degrees_from_the_normal": 53, "turned_by_degrees": 127, "cost_of_the_rest_of_its_way_when_taken_out_eV": 0.0}, {"what": "Cl", "through": "the top", "clear_after_fs": 180, "from_depths_Å": [-2.0], "kinetic_energy_far_away_eV": 1.41, "degrees_from_the_normal": 46, "cost_of_the_rest_of_its_way_when_taken_out_eV": 0.46}], "greatest_kinetic_energy_of_one_of_the_slab's_atoms_eV": {"Si": {"in_the_trajectory": 1.95, "from_a_head-on_collision_of_two_free_atoms": 24.33}, "Ge": {"in_the_trajectory": 11.72, "from_a_head-on_collision_of_two_free_atoms": 17.02}, "Cl": {"in_the_trajectory": 10.39, "from_a_head-on_collision_of_two_free_atoms": 23.12}}, "where_the_energy_is_at_the_end_eV": {"the_motion_of_all_that_left": 8.04, "the_motion_of_all_that_stayed": 5.17, "potential_energy": 9.02, "taken_up_by_friction": 2.96, "lost_in_changes_of_electronic_state": 0.03, "lost_by_the_total's_error": -0.22}, "some_steps": {"columns": ["fs", "the projectile's depth, Å", "its kinetic energy, eV", "its nearest atom, Å", "the slab's kinetic energy, eV", "the potential energy, eV"], "rows": [[0.8, -5.21, 24.99, "Cl 3.21", 0.0, 0.01], [5.0, -4.56, 24.89, "Cl 2.58", 0.0, 0.12], [9.3, -3.91, 23.4, "Cl 1.95", 0.02, 1.57], [13.9, -3.27, 13.89, "Cl 1.41", 0.98, 10.15], [16.3, -3.04, 7.12, "Cl 1.31", 3.83, 14.16], [21.7, -2.85, 6.68, "Cl 1.71", 10.64, 7.55], [29.3, -2.86, 8.51, "Cl 2.56", 9.23, 7.29], [36.6, -2.89, 7.71, "Cl 2.09", 15.06, 2.26], [53.4, -3.32, 6.12, "Cl 2.17", 13.25, 5.7], [61.8, -3.7, 6.55, "Cl 2.70", 11.55, 7.0], [70.0, -4.09, 6.62, "Cl 3.10", 9.48, 9.01], [86.3, -4.88, 6.63, "Cl 3.43", 6.97, 11.5], [129.1, null, null, null, 6.04, 12.24], [423.1, null, null, null, 5.14, 9.09]]}}, "the_hardest_collision": {"about": "The step with the greatest force on the projectile, before anything had left. Its potential energy counts from the slab at rest and the projectile far away, and is a single point in each method on r²SCAN's structures. ", "fs": 16.3, "depth_Å": -3.04, "nearest_atom": "Cl", "distance_Å": 1.31, "r²SCAN_force_eV_per_Å": 43.1, "the_projectile's_kinetic_energy_eV": 7.12, "potential_energy_eV": {"r²SCAN": 14.16, "r²SCAN+rVV10": 14.09, "PBEsol": 13.57, "RPBE": 14.38}, "the_methods'_spread": "0.81 eV, which is 3% of the impact's energy"}, "afterwards": {"about": "The slab was relaxed in r²SCAN to forces of 0.04 eV/Å, which can leave a few tenths of an eV of strain. The lasting energy is that of this slab, and of each atom or group that was taken out, relaxed and at rest, over the untouched slab's and the free projectile's. The other methods' are single points on r²SCAN's structures. One k-point couples the damage to its periodic images, so each method's value includes +0.02 eV, by which a shifted 2×2 mesh changes r²SCAN's on the same structures.", "lasting_energy_eV (negative is downhill)": {"r²SCAN": 3.59, "r²SCAN+rVV10": 3.71, "PBEsol": 3.81, "RPBE": 3.37}, "methods_on_its_sign": "they agree", "starting_places_with_no_like_atom_within_1_Å": "1 Cl", "net_moment_before_and_after_μB": [0.0, 1.0]}, "starting_structure": {"about": "36 atoms at and beneath the first contact, relaxed in r²SCAN. All places are in Cartesian Å, with x and y from the aim, and z from the host's top. The line of flight crosses x = y = 0 at z = 4.03.", "cell": [[11.067, 11.067, 0.0], [-11.067, 11.067, 0.0], [0.0, 0.0, 25.2]], "r²SCAN_gap_on_these_k-points_eV": 1.31, "atoms": ["Cl -0.28 0.45 2.04", "Cl 5.23 0.29 2.00", "Cl -5.83 0.29 2.00", "Cl -0.29 -5.15 1.97", "Cl 2.46 3.15 1.93", "Cl -3.05 -2.46 1.90", "Cl -3.00 3.23 1.90", "Cl 2.50 -2.33 1.85", "Si 2.00 3.64 0.00", "Ge -0.79 0.93 -0.01", "Si -2.51 2.70 -0.02", "Si -3.53 -1.95 -0.02", "Ge -5.28 -0.21 -0.04", "Ge 5.79 -0.21 -0.04", "Ge 0.26 5.39 -0.06", "Ge 0.26 -5.68 -0.06", "Si 2.99 -2.85 -0.07", "Ge -1.72 -0.98 -1.21", "Ge -4.33 1.70 -1.21", "Ge 3.81 4.57 -1.22", "Si 1.22 -3.83 -1.25", "Ge 1.10 1.83 -1.28", "Si -1.58 4.45 -1.30", "Si -4.45 -3.69 -1.30", "Si 3.95 -1.10 -1.32", "Ge -0.21 -2.40 -2.53", "Si 2.55 0.37 -2.58", "Si -0.27 3.15 -2.77", "Ge -3.01 0.38 -2.78", "Si 1.16 -0.99 -3.93", "Ge -1.65 -3.79 -3.99", "Si 3.88 1.73 -4.02", "Si -1.61 1.77 -4.08", "Ge 1.11 4.50 -4.16", "Ge -4.44 -1.01 -4.16", "Ge -0.22 0.35 -5.36"]}, "run_times": ["r²SCAN relaxation in VASP (160 atoms): 1,441 s on 32 vCPUs (AMD EPYC).", "single points of a free atom or molecule in VASP, in several spin states (r²SCAN), 2 runs (1 atoms): 28 to 35 s each on 16 vCPUs (AMD EPYC).", "a leg of a r²SCAN trajectory in VASP, 7 runs (161 atoms): 3,312 to 16,720 s each on 32 vCPUs (AMD EPYC, Intel Xeon).", "single points in VASP (r²SCAN, r²SCAN+rVV10, PBEsol, RPBE), 3 runs (159 to 161 atoms): 435 to 1,704 s each on 32 vCPUs (AMD EPYC, Intel Xeon).", "single points of a free atom or molecule in VASP, in several spin states (r²SCAN, r²SCAN+rVV10, PBEsol, RPBE), 2 runs (1 atoms): 68 to 72 s each on 16 vCPUs (AMD EPYC).", "r²SCAN relaxation in VASP, after an impact (159 atoms): 8,072 s on 32 vCPUs (Intel Xeon).", "single point in VASP (r²SCAN), 2 runs (159 to 160 atoms): 994 to 2,642 s each on 32 vCPUs (AMD EPYC, Intel Xeon).", "r²SCAN single point in VASP, with Bader's charges by critic2 (160 atoms): 455 s on 32 vCPUs (AMD EPYC)."]}